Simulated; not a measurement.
{"formula": "Rb2NaBr3", "space_group": "C2/c", "property": "band gap", "method": {"name": "HSE06, without phonons or spin–orbit coupling, but for the values that name the coupling", "program": "dft"}, "notes": ["The change that spin–orbit coupling makes to the gap is from HSE06 made self-consistent with it."], "structure": {"cell": {"a": 14.74, "b": 6.669, "c": 9.065, "beta": 107.91}, "sites": [["Rb", "8f", 0.1725, 0.0002, 0.0863], ["Na", "4e", 0, 0.5216, 0.25], ["Br", "4e", 0, 0.9824, 0.25], ["Br", "8f", 0.1435, 0.4998, 0.5717]], "relaxed_in": "r²SCAN+rVV10", "starting_structure": "a calculated one from the Alexandria database"}, "values": {"band_gap_eV": 5.28, "gap_type": "direct", "valence_top_at": "Γ", "conduction_bottom_at": "Γ", "least_direct_gap_eV": 5.28, "band_gap_with_spin_orbit_eV": 5.13, "least_direct_gap_with_spin_orbit_eV": 5.13}, "ground_state": {"method": "r²SCAN+rVV10", "program": "dft", "energy_above_hull_meV_per_atom": 39, "band_gap_eV": 4.64, "magnetic_order": "none"}, "notes_on_the_results": {"on_the_method": {"known_error": "In our tests on ten ionic halides to which it gave 4 to 6 eV, HSE06 was 1.1 to 2.6 eV narrower than the measured band gap."}}, "run_times": {"this_property": ["HSE06 single point with band energies (12 atoms, 15 k-points, bands at 5 k-points): 18 s on 16 vCPUs (Intel Xeon).", "r²SCAN+SOC single point with band energies (12 atoms, 15 k-points, with a search for the band edges over many further k-points): 21 s on 16 vCPUs (Intel Xeon).", "HSE06+SOC single point (12 atoms, 15 k-points): 44 s on 16 vCPUs (Intel Xeon).", "r²SCAN single point, 2 runs (12 atoms): 16 s (30 k-points) and 29 s (108 k-points) on 4 vCPUs (Intel Xeon).", "r²SCAN single point with band energies (12 atoms, 30 k-points, bands at 74 k-points): 5 s on 16 vCPUs (AMD EPYC).", "r²SCAN single point with band energies (12 atoms, 30 k-points, bands at 5 k-points): 14 s on 4 vCPUs (Intel Xeon).", "Together these used 27 vCPU-minutes."]}}